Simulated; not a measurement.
{"formula": "PtAs2", "space_group": "Pa-3", "property": "point defect", "of": {"defect": "Ge on As's site"}, "method": {"name": "HSE06 supercell at one k-point, with the atoms held where r²SCAN left them after a search in PBEsol, and corrected for its size", "program": "VASP 6.6.1, with our DFT code for the band gap and the permittivities, and pydefect 0.10.1 for the correction", "known_error": "Only two deep acceptors' levels were checked, which were 0.06 and 0.13 eV deeper than measured."}, "notes": ["Charges from +1 to −1 were calculated, in a supercell of 48 atoms whose images lie 10.4 Å apart. There, at one mean-value k-point, away from Γ, VASP relaxed eight defect structures with PBEsol, and then, with r²SCAN, the best at each charge that the defect held. A relaxation stops, often at its first step in the second functional, once it is predicted to gain under 4 meV more in the first or 8 meV in the second, and that gain is counted. One that runs out of steps may have up to 50 meV left. The size correction (after Kumagai and Oba) uses a static permittivity of 27.", "This method can miss carriers that trap themselves on low-spin Co in its oxides, so it may miss one on Pt here, and a shallow level may in truth be deep.", "Only the nearest neighbours are listed, so longer bonds may be left out.", "A shallow level's depth isn't the hybrid's own, since the model takes its mass and permittivity from the study in r²SCAN."], "caution": "Some of these results are doubtful; see the notes after them.", "values": {"host_band_gap_eV": 0.61, "stable_charges": [0, -1], "transition_levels": [{"charges": "0/-1", "above_valence_band_eV": 0.0, "below_conduction_band_eV": 0.61, "kind": "shallow acceptor"}]}, "structure": {"cell": {"a": 6.009}, "sites": [["Pt", "4a", 0, 0, 0], ["As", "8c", 0.384, 0.384, 0.384]], "relaxed_in": "r²SCAN", "starting_structure": "a measured one from the Crystallography Open Database"}, "ground_state": {"method": "r²SCAN", "program": "our DFT code", "energy_above_hull_meV_per_atom": 0, "magnetic_order": "none"}, "notes_on_the_results": {"notes": ["VASP then ran HSE06 on two of the defect's structures and on the perfect cell, with the atoms held. Those are the states that were stable in r²SCAN or might become so, and the hybrid hasn't tested any other charge. The valence-band top is the perfect cell's highest level, moved by r²SCAN's step from its k-point to the true top, and the gap of 0.6 eV is HSE06's by our DFT code. These values leave out spin–orbit coupling, which widens the ground state's gap by 0.02 eV.", "As the Fermi level rises through the gap, the defect's charge goes from 0 to −1. (0/−1) is shallow: no deeper state of its hole was found, and a hydrogen-like model with a calculated band mass of 0.22 free-electron masses binds it by under 0.01 eV. No positive state was found to be stable in the gap.", "Counting from the valence-band top, the study from r²SCAN's energies, in the same gap, has (0/−1) shallow, under 0.01 eV from the valence-band top by a hydrogen-like model.", "At a charge of −1, it has 1 As at 2.43 Å and 3 Pt at 2.51 Å, where As had 1 As at 2.42 Å and 3 Pt at 2.51 Å.", "In HSE06 some of the charge is in a band at a charge of 0, so that state is left out.", "These further numbers aren't settled. A state at a charge of 0 isn't counted, since some of the charge is in a band. If it is counted, then by HSE06's own states, at 0 and −1, (0/−1) lies 0.03 eV above the valence-band top. The energy of so spread a hole depends on the cell. At its one k-point, the perfect crystal's highest filled level lies 0.31 eV below the valence-band top, and the hole gains up to 0.15 eV by exchange with itself.", "The remaining notes are on the crystal's structure and ground state.", "In r²SCAN, a gap as narrow as this crystal's is often half the real one, or less."]}, "run_times": {"this_property": ["Our DFT code, r²SCAN single point (12 atoms, 54 k-points): 7 s on 4 vCPUs (AMD EPYC).", "Our DFT code, HSE06 single point with band energies (12 atoms, 5×5×5 k-mesh, bands at 3 k-points): 2.0 min on 16 vCPUs (AMD EPYC).", "Our DFT code, r²SCAN single point with band energies (12 atoms, 5×5×5 k-mesh, bands at 4 k-points): 7 s on 4 vCPUs (AMD EPYC).", "Our DFT code, r²SCAN DFPT Γ-point phonons, permittivity and Born charges with their ground state (12 atoms, 5×5×5 k-mesh, further k-points of its own for the field's response): 61 s on 16 vCPUs (Intel Xeon).", "pydefect, finite-size charge corrections, 8 runs: 2 s each on 4 vCPUs (AMD EPYC), summing to 16 s.", "Its runs, timed or not, include those on the perfect crystal, and the semilocal search for the defect's structures."]}}